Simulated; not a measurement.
{"formula": "C6H3F3", "space_group": "C2/c", "property": "refractive index and optical absorption", "method": {"name": "r²SCAN+rVV10 by independent particles, moved to HSE06's gap, without excitons, local fields, phonons or spin–orbit coupling", "program": "dft", "known_error": "In our tests on three crystals of molecules or rare-gas atoms the refractive index was 6 to 9% too high, partly because their relaxed cells are denser than the measured ones."}, "notes": ["Local fields, which are strong in a molecule or a molecular ion, would lower the index most along its bonds, and can halve the birefringence.", "The onsets rest on HSE06's gap, which is too narrow in such crystals, and leave out excitons, which lower a real edge and so take back much of that error, or reverse it. In our two tests, that gap lay 0.3 and 0.4 eV above the measured edge of absorption.", "Coordinates of k are in the reciprocal axes of the conventional cell.", "The remaining notes are on the crystal's structure and ground state.", "In a crystal of molecules, the gap in r²SCAN+rVV10 was typically 35 to 45% narrower than by G₀W₀ in our tests."], "structure": {"cell": {"a": 7.315, "b": 11.351, "c": 6.574, "beta": 112.89}, "sites": [["C", "4e", 0, 0.0772, 0.25], ["C", "4e", 0, 0.8332, 0.25], ["C", "8f", 0.1761, 0.0151, 0.3071], ["C", "8f", 0.1789, 0.1066, 0.8077], ["H", "4e", 0, 0.738, 0.25], ["H", "8f", 0.1812, 0.3476, 0.1485], ["F", "4e", 0, 0.1949, 0.25], ["F", "8f", 0.1558, 0.4225, 0.6381]], "relaxed_in": "r²SCAN+rVV10", "starting_structure": "a measured one from the Crystallography Open Database"}, "values": {"refractive_index_at_long_wavelengths": 1.68, "electronic_permittivity": 2.83, "refractive_index_at_589_nm": 1.72, "refractive_index_at_589_nm_by_polarisation": {"at 6° from c": 1.45, "along b": 1.84, "nearly perpendicular to the bc plane": 1.84}, "birefringence_at_long_wavelengths": 0.355, "birefringence_at_589_nm": 0.391, "abbe_number": 26, "onset_of_direct_absorption_at_1_per_μm_eV": 5.63, "onset_above_band_gap_eV": 0.09, "onset_of_direct_absorption_at_10_per_μm_eV": 5.77, "direct_absorption_at_589_nm_per_μm": 0, "efficiency_of_an_ideal_solar_cell_0.5_μm_thick_by_direct_absorption_percent": 0.0}, "ground_state": {"method": "r²SCAN+rVV10", "program": "dft", "energy_above_hull_meV_per_atom": 338, "magnetic_order": "none"}, "notes_on_the_results": {"notes": ["Every transition is moved up by 0.82 eV, which makes the least direct gap 5.63 eV, as in HSE06. The band gap in HSE06 is 5.54 eV, and without phonons nothing is absorbed between the two.", "The transition across r²SCAN+rVV10's least direct gap, at a point near k = (0.11, 0, 0.11), is weak: its Kane energy 2|p|²/m is 0.06 eV, as a mean over polarisations. The first transition at that point whose mean Kane energy is 1 eV or more lies 0.22 eV higher.", "The polarisations' onsets lie close together: their spread, from where one reaches 1 per μm to where all do, is 0.08 eV.", "Up to 13 eV, the mean ε₂, smoothed by 0.1 eV, has peaks of 13 at 6.1 eV, 0.60 at 9.4 eV and 1.2 at 11.1 eV.", "The remaining notes are on the crystal's structure and ground state.", "Its volume ends 10% smaller and its cell's c ends 7% shorter than in the measured structure from which it began. The calculation leaves out thermal and zero-point expansion."]}, "run_times": {"this_property": ["HSE06 single point with band energies (24 atoms, 3×3×3 k-mesh, bands at 8 k-points): 18 s on 16 vCPUs (AMD EPYC).", "r²SCAN+rVV10 single point with independent-particle optics (24 atoms, 80 k-points, 109 bands, k·p interpolation between the k-points): 20 s on 16 vCPUs (AMD EPYC).", "r²SCAN+rVV10 single point with independent-particle optics (24 atoms, 80 k-points, 1 k-point for the optics, 41 empty bands): 11 s on 16 vCPUs (AMD EPYC).", "Together these used 13 vCPU-minutes."]}}